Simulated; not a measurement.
{"formula": "RbNaMoF6", "space_group": "P-31c", "property": "magnetic ground state among collinear orders", "method": {"name": "r²SCAN+U (U = 2.7 eV on Mo)", "program": "dft", "known_error": "On oxides and halides with a U in our tests, it told rightly whether a magnet has a net moment or is an antiferromagnet in 158 of 184, missed measured ordered moments by 0.3 μB on average, and gave an order to 10 of 11 that really have none. Its competing phases and elements may have used any of our builds. Put on one zero, their energies agreed within 0.13 meV per atom in nine of ten, but about one magnetic run in fifty ended in another state."}, "notes": ["The moments are spins alone, and a site's is that within a sphere whose radius is about 0.4 of its atom's shortest bond. That holds only a third to three quarters of a 4d or 5d ion's spin.", "This is the lowest state found from seven collinear starts.", "The gap in r²SCAN+U may be too narrow, but a U on Mo or W can also open a gap in a crystal that is really a metal."], "caution": "Some of these results are doubtful; see the notes after them.", "structure": {"cell": {"a": 5.722, "c": 11.846}, "sites": [["Rb", "2b", 0, 0, 0], ["Na", "2c", "1/3", "2/3", 0.25], ["Mo", "2d", "2/3", "1/3", 0.25], ["F", "12i", 0.0444, 0.3924, 0.6547]], "relaxed_in": "r²SCAN+U (U = 2.7 eV on Mo)", "starting_structure": "a calculated one from the Alexandria database"}, "values": {"magnetic_order": "ferromagnetic", "kind_of_order_is_decided_in_this_method": false, "net_moment_μB_per_formula_unit": 2.0, "magnetisation_T": 0.14, "site_moments_μB": {"Mo": 1.12}}, "ground_state": {"method": "r²SCAN+U", "program": "dft", "energy_above_hull_meV_per_atom": 31}, "notes_on_the_results": {"notes": ["The lowest orders that were compared lie within 1 meV per magnetic atom of each other, so in this method the crystal would order only below about 10 K, if at all, unless other pairs of spins couple more strongly.", "The magnetic order is undecided, since the lowest states are too close to rank with confidence. One of them has opposed spins and no net moment, and the values are for another.", "The electrons with a U may settle in several states, and this is the lowest that a search found in this cell."]}}